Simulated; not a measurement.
{"reaction": "[Hg(H₂O)₆]²⁺ + C₂H₃O₂⁻ ⇌ [Hg(C₂H₃O₂)(H₂O)₃]⁺ + 3 H₂O", "what": "Binding of C₂H₃O₂⁻, to give Hg(II) with 1 × acetate, at a net charge of +1", "ligand": {"name": "acetate", "as_a_neutral_molecule": "C₂H₄O₂", "SMILES_without_its_movable_protons,_and_with_its_donors_numbered": "[O-:1]C(C)=[O:2]"}, "about": "An equilibrium in water at 25 °C and infinite dilution, of the sort that decides what wet etches, cleans and polishes dissolve and keep in solution. A complex here has one central atom, and is given in its lowest form found, with whatever number of bound waters that has. Ions and ligands are crossed to fill series, so many of these species would really precipitate, polymerise or react further, or form too slowly to be seen, and none of that is considered.", "series": ["Binding of C₂H₃O₂⁻, to give M(II) with 1 × acetate, at a net charge of +1", "Binding of L, with a charge of −1, to give Hg(II) with 1 × L, at a net charge of +1", "Binding of C₂H₃O₂⁻, to give Hg(II) with n × acetate, at a net charge of +2 − n"], "method": {"solvent": "There are two models of the water, both inside a continuum. The fuller one gives each solute 12 explicit outer waters, beyond any that are bound to its centre. The other has no outer waters. The continuum has no hydrogen bonds, and hydrates small or highly charged ions too weakly, so without outer waters a reaction that neutralises charge is often too favourable by many powers of ten.", "structures": "The learned potential OrbMol-v2, with a cheap continuum and corrections from DFT, searched the number of bound waters, the donors, the protons' places, the shape and the conformation. The lowest forms were then relaxed in B3LYP-D4 by PySCF, in C-PCM water with SMD's radii, with def2-SVP on H to F, def2-TZVP on heavier atoms (less the main groups' f functions), and diffuse functions on N, chalcogens and halogens. They were ranked by their free energy in ωB97M-V, the main method, less 8 kJ/mol for each bound water, which is our estimate of its gain from outer waters. The lowest was given outer waters, as were any close second and any likely form with one or two more bound waters, which may last only among outer ones. The lowest of those was then taken, by that method and the potential's vibrations, or by DFT's own where those were in doubt. It's used in every method. The model with no outer waters uses the form from which that cluster was begun, which needn't be its own lowest. Except under its clusters, a species is described below as it is with no outer waters.", "outer_waters": "The learned potential searched about 250 arrangements of the outer waters on that form, and B3LYP-D4 relaxed the whole of the likeliest cluster in which the solute keeps its protons and ligands. Its vibrations are from one-sided differences of DFT's forces, less the potential's estimate of their anharmonic error. A solute X has the chemical potential of X(H₂O)₁₂, less that of (H₂O)₁₂ at a twelfth of the liquid's concentration. One minimum so stands for the liquid's many arrangements. Bound waters may come off as it relaxes, which leaves more than 12 outer ones, and those further ones are subtracted at water's own chemical potential. The solute's conformation isn't searched again among the waters, so it may keep an inner hydrogen bond that they would really open. A free ligand, or an ion with only water's ligands, usually has the mean of two or three independent searches. Any CCSD(T) value with outer waters is ωB97M-V's, plus what CCSD(T) changes in the reaction without them, in which each proton is for this counted as H₃O⁺ less H₂O. There is none if a species has another form among the waters.", "free_energies": "All methods share the terms for nuclear motion: a rigid rotor with B3LYP-D4's unscaled harmonic vibrations, from differences of its forces, with Grimme's free-rotor entropy for modes under about 100 cm⁻¹. Small imaginary wavenumbers, which waters' nearly free turns often give, count as real. The terms include the spin's multiplicity and the symmetry number, which for a complex and its clusters is that of its donors on the nearest ideal polyhedron, halved if it's chiral and its ligand isn't. A linear complex has the whole molecule's, if that is larger. Other forms, conformers and orbital degeneracy aren't counted. Solutes are at 1 mol/L, and water is the pure liquid.", "energies": "Final energies are single points by PySCF, in the def2-TZVPD basis with density fitting, in SMD's continuum of water at 25 °C, with SMD18's radii for Br and I and at least 2 Å for each metal. Elements past Kr have def2's scalar-relativistic core potentials, and there is no other relativity, no spin–orbit coupling and no counterpoise correction. The second continuum is C-PCM, with 1.2 times the van der Waals radii (1.32 Å for H, and at least 2.4 Å for metals) and no surface tensions. The values in a vacuum are on the same structures. There most ions with two or more negative charges don't bind their last electrons, which only the basis holds in. CCSD(T) is a composite estimate of its basis limit in a vacuum, with ωB97M-V's solvation energy added: Hartree–Fock in quadruple zeta, MP2's correlation extrapolated from triple and quadruple zeta (both by PySCF), and Psi4's DLPNO-CCSD(T) less its local MP2 in triple zeta, with its normal cut-offs, but for a tight one on pairs and looser ones on triples. The bases are jun-cc-pV(n+d)Z for H, B to F and Al to Cl, cc-pwCVnZ for the d block, and aug-cc-pwCVnZ less its highest diffuse shell for the heavier p block, with core potentials from Cu on. The d block's outer cores and the heavier p block's d shells are correlated, and other cores are frozen. On 14 small reactions of ours, the local approximation was 0.014 eV (0.6% of their mean size) from canonical CCSD(T) on average, and at most 0.04 eV (3%), and bound every complex a little too weakly.", "water": "With outer waters, a water molecule's chemical potential is the step from (H₂O)₁₂ to (H₂O)₁₃, by the means of about 16 searches of each. Without them, it's that of one molecule in the continuum, at 55.34 mol/L.", "properties": "Charges, spins and Wiberg's bond orders are of ωB97M-V's orbitals in SMD, in intrinsic atomic orbitals that are built on the free atoms' Hartree–Fock orbitals. The frontier levels are that calculation's too, where the lowest empty one is often a diffuse state, and the dipole is about the centre of mass.", "tests": "Of 464 species that were searched again with twice the starts, 13 came out over 14 kJ/mol lower with outer waters, which is 2.5 powers of ten in a constant, and 13 as much higher. The largest fall was 25 kJ/mol. Of 925 searches of outer waters on ions that had several, 1 ended over 25 kJ/mol above their middle one, or the lower of two. Such a stray is left out, but wouldn't be noticed in a complex with a ligand, which nearly always has only one. In 189 reactions with no outer waters, ωB97M-V/def2-QZVPPD was 2.9 kJ/mol from the main method on average (4.2% of their free energies' mean size). In 189 reactions with no outer waters, ωB97M-V by Psi4 was 0.9 kJ/mol from the main method on average (1.3% of their free energies' mean size).", "runs": "The runs below include those on rival forms, whose warnings needn't apply to the forms that are used."}, "doubts": ["Some of these results are doubtful; see the notes after them."], "results": [{"model": "with 12 outer waters", "equation": "[Hg(H₂O)₆]²⁺ + C₂H₃O₂⁻ ⇌ [Hg(C₂H₃O₂)(H₂O)₃]⁺ + 3 H₂O", "known_error": "Against 553 binding constants that were measured, or follow from measured constants, ωB97M-V's values with 12 outer waters were 2.5 powers of ten off on average (50% of their mean size), with a mean error of +1.8. The other methods' average misses were: PBE0-D3(BJ) 3.3, r²SCAN-D4 2.9, CCSD(T) 2.5 (on 131). Between like-charged cases that differ only in the ion or the ligand, the 2741 changes were off by 67% of their measured mean size, and 92% of the 1754 of a power of ten or more had the right sign. Within one oxidation state, the 2708 changes were off by 67% of their measured mean size, and 92% of the 1736 of a power of ten or more had the right sign. The check of ωB97M-V, whose marks were 2 powers of ten, 50% and 85%, was missed. For the 270 with a ligand that we class, like this one, as binding by one donor, the mean error was +0.3, with a standard deviation of 1.9. For the 137 with this case's charges, the mean error was +1.3, with a standard deviation of 2.0. For the 16 with this ion, the mean error was +0.4, with a standard deviation of 3.3. For the 17 with this ligand, the mean error was +0.6, with a standard deviation of 1.3.", "scatter": "Independent searches of one solute's outer waters scatter by about 6 kJ/mol, which here is a standard deviation of about 1.4 in the value.", "log₁₀ K of binding": {"ωB97M-V": 2.3, "PBE0-D3(BJ)": 4.2, "r²SCAN-D4": 2.7}, "agreement": "The 3 methods agree in sign, and span 1.9, or 83% of ωB97M-V's value. They share the structures and the model of the water, whose errors aren't in that spread."}, {"model": "with no outer waters", "equation": "[Hg(H₂O)₆]²⁺ + C₂H₃O₂⁻ ⇌ [Hg(C₂H₃O₂)(H₂O)₃]⁺ + 3 H₂O", "known_error": "Against 553 binding constants that were measured, or follow from measured constants, ωB97M-V's values with no outer waters were 9.3 powers of ten off on average (185% of their mean size), with a mean error of +9.3. The other methods' average misses were: PBE0-D3(BJ) 10.0, r²SCAN-D4 10.1, LC-ωPBE-D3(BJ) 10.4, CCSD(T) 9.1 (on 188). Between like-charged cases that differ only in the ion or the ligand, the 2741 changes were off by 121% of their measured mean size, and 93% of the 1754 of a power of ten or more had the right sign. Within one oxidation state, the 2708 changes were off by 120% of their measured mean size, and 93% of the 1736 of a power of ten or more had the right sign. The check of ωB97M-V, whose marks were 2 powers of ten, 50% and 85%, was missed. For the 270 with a ligand that we class, like this one, as binding by one donor, the mean error was +6.9, with a standard deviation of 5.1. For the 137 with this case's charges, the mean error was +7.7, with a standard deviation of 4.2. For the 16 with this ion, the mean error was +5.6, with a standard deviation of 5.1. For the 17 with this ligand, the mean error was +5.8, with a standard deviation of 2.4.", "log₁₀ K of binding": {"ωB97M-V": 10.3, "PBE0-D3(BJ)": 11.3, "r²SCAN-D4": 11.0, "LC-ωPBE-D3(BJ)": 11.4, "CCSD(T)": 14.2}, "agreement": "The 5 methods agree in sign, and span 3.9, or 38% of ωB97M-V's value. They share the structures and the model of the water, whose errors aren't in that spread.", "in_another_continuum": {"ωB97M-V in C-PCM": 13.3}}], "free_energy's_parts_kJ_per_mol": {"ωB97M-V energy in a vacuum": -793.9, "ωB97M-V SMD solvation": 771.3, "B3LYP-D4 nuclear motion, with spin and symmetry": -36.4, "total with no outer waters": -59.0, "ωB97M-V change to the model with outer waters": 46.1, "total with 12 outer waters": -12.9}, "species": [{"species": "[Hg(H₂O)₆]²⁺", "spin": "singlet", "coordination_number": 6, "shape": "octahedral", "bonds_to_the_centre": [{"donor": "H₂O", "B3LYP-D4_lengths_Å": [2.402, 2.407, 2.409, 2.412, 2.415, 2.415], "ωB97M-V_bond_orders": [0.13, 0.12, 0.12, 0.12, 0.12, 0.12]}], "ωB97M-V_charges_e": {"Hg": 1.53, "H₂O, on average": 0.08}, "most_positive_proton": {"on": "O", "ωB97M-V_charge_e": 0.434, "B3LYP-D4_bond_length_Å": 0.972}, "ωB97M-V_levels_eV": {"highest filled": -11.367, "lowest empty": -0.404}, "ωB97M-V_dipole_D": 6.81, "ωB97M-V_SMD_solvation_energy_kJ_per_mol": -915.9, "CCSD_T1_diagnostic": 0.012, "B3LYP-D4_zero_point_energy_kJ_per_mol": 376.8, "B3LYP-D4_symmetric_stretch_of_the_bonds_to_the_centre_cm⁻¹": 297, "symmetry_number": 24, "searched": {"relaxations by the learned potential": 264, "constitutions ranked by DFT": 12, "forms that DFT began to relax": 9}, "other_forms": [{"form": "[Hg(H₂O)₇]²⁺", "spin": "singlet", "shape": "capped octahedral", "donors": {"H₂O": 7}, "free_energy_above_it_with_no_outer_waters_kJ_per_mol": {"ωB97M-V": 3.3, "PBE0-D3(BJ)": 9.0, "r²SCAN-D4": 0.2, "LC-ωPBE-D3(BJ)": 9.9}}, {"form": "[Hg(H₂O)₅]²⁺", "spin": "singlet", "shape": "trigonal bipyramidal", "donors": {"H₂O": 5}, "free_energy_above_it_with_no_outer_waters_kJ_per_mol": {"ωB97M-V": 6.7, "PBE0-D3(BJ)": 5.3, "r²SCAN-D4": 10.8, "LC-ωPBE-D3(BJ)": 2.3}}], "forms_compared_with_outer_waters": {"about": "Each is from its own search, and as DFT left it. Their free energies are by ωB97M-V and the learned potential's vibrations, and are unsure by about 10 kJ/mol. ", "forms": [{"form": "[Hg(H₂O)₆]²⁺", "spin": "singlet", "shape": "octahedral", "donors": {"H₂O": 6}, "free_energy_kJ_per_mol": 0}, {"form": "[Hg(H₂O)₇]²⁺", "spin": "singlet", "shape": "capped octahedral", "donors": {"H₂O": 7}, "free_energy_kJ_per_mol": 2}]}, "its_clusters_with_outer_waters": [{"hydrogen_bonds_given_to_the_outer_waters": 11, "hydrogen_bonds_taken_from_them": 4, "ωB97M-V_charge_on_them_e": 0.54, "B3LYP-D4_bonds_to_the_centre_Å": {"H₂O": [2.386, 2.406, 2.412, 2.422, 2.432, 2.455]}, "ωB97M-V_chemical_potential_less_that_with_no_outer_waters_kJ_per_mol": -19.4}, {"hydrogen_bonds_given_to_the_outer_waters": 11, "hydrogen_bonds_taken_from_them": 3, "ωB97M-V_charge_on_them_e": 0.63, "B3LYP-D4_bonds_to_the_centre_Å": {"H₂O": [2.362, 2.407, 2.408, 2.448, 2.449, 2.476]}, "ωB97M-V_chemical_potential_less_that_with_no_outer_waters_kJ_per_mol": -22.4}]}, {"species": "C₂H₃O₂⁻", "spin": "singlet", "ωB97M-V_most_negative_donor's_charge_e": -0.8, "ωB97M-V_levels_eV": {"highest filled": -9.431, "lowest empty": 1.207}, "ωB97M-V_dipole_D": 5.56, "ωB97M-V_SMD_solvation_energy_kJ_per_mol": -301.2, "CCSD_T1_diagnostic": 0.0168, "B3LYP-D4_zero_point_energy_kJ_per_mol": 126.5, "symmetry_number": 1, "searched": {"relaxations by the learned potential": 132, "constitutions ranked by DFT": 1, "forms that DFT began to relax": 1}, "its_clusters_with_outer_waters": [{"hydrogen_bonds_given_to_the_outer_waters": 0, "hydrogen_bonds_taken_from_them": 5, "ωB97M-V_charge_on_them_e": -0.38, "ωB97M-V_chemical_potential_less_that_with_no_outer_waters_kJ_per_mol": -10.3}, {"hydrogen_bonds_given_to_the_outer_waters": 0, "hydrogen_bonds_taken_from_them": 6, "ωB97M-V_charge_on_them_e": -0.39, "ωB97M-V_chemical_potential_less_that_with_no_outer_waters_kJ_per_mol": -15.6}, {"hydrogen_bonds_given_to_the_outer_waters": 0, "hydrogen_bonds_taken_from_them": 5, "ωB97M-V_charge_on_them_e": -0.39, "ωB97M-V_chemical_potential_less_that_with_no_outer_waters_kJ_per_mol": -14.6}]}, {"species": "[Hg(C₂H₃O₂)(H₂O)₃]⁺", "spin": "singlet", "coordination_number": 5, "shape": "irregular, and nearest to trigonal bipyramidal", "bonds_to_the_centre": [{"donor": "carboxyl O of C₂H₃O₂", "B3LYP-D4_lengths_Å": [2.142, 2.787], "ωB97M-V_bond_orders": [0.34, 0.05]}, {"donor": "H₂O", "B3LYP-D4_lengths_Å": [2.318, 2.396, 2.399], "ωB97M-V_bond_orders": [0.15, 0.11, 0.11]}], "ωB97M-V_charges_e": {"Hg": 1.47, "C₂H₃O₂": -0.71, "H₂O, on average": 0.08}, "most_positive_proton": {"on": "O", "ωB97M-V_charge_e": 0.441, "B3LYP-D4_bond_length_Å": 0.973}, "ωB97M-V_levels_eV": {"highest filled": -10.437, "lowest empty": -0.37}, "ωB97M-V_dipole_D": 11.92, "ωB97M-V_SMD_solvation_energy_kJ_per_mol": -353.4, "CCSD_T1_diagnostic": 0.0167, "B3LYP-D4_zero_point_energy_kJ_per_mol": 321.1, "symmetry_number": 1, "searched": {"relaxations by the learned potential": 176, "constitutions ranked by DFT": 20, "forms that DFT began to relax": 9}, "other_forms": [{"form": "[Hg(C₂H₃O₂)(H₂O)₅]⁺", "spin": "singlet", "shape": "octahedral", "donors": {"carboxyl O of C₂H₃O₂": 1, "H₂O": 5}, "free_energy_above_it_with_no_outer_waters_kJ_per_mol": {"ωB97M-V": 9.8, "PBE0-D3(BJ)": 12.7, "r²SCAN-D4": 4.3, "LC-ωPBE-D3(BJ)": 18.4}}, {"form": "[Hg(C₂H₃O₂)(H₂O)₄]⁺", "spin": "singlet", "shape": "square pyramidal", "donors": {"carboxyl O of C₂H₃O₂": 1, "H₂O": 4}, "free_energy_above_it_with_no_outer_waters_kJ_per_mol": {"ωB97M-V": 7.1, "PBE0-D3(BJ)": 6.2, "r²SCAN-D4": 4.2, "LC-ωPBE-D3(BJ)": 9.6}}], "B3LYP-D4_harmonic_wavenumbers_cm⁻¹": "51i 18 31 39 43 64 67 77 89 97 106 125 227 231 264 307 464 470 496 528 539 556 611 617 691 954 1017 1047 1323 1374 1410 1425 1567 1570 1576 1615 3051 3136 3174 3728 3738 3740 3804 3815 3817", "B3LYP-D4_atoms_Å": "Hg 0.000 0.000 0.000; O -1.571 -1.457 -0.012; C -2.324 -1.210 -1.044; C -3.511 -2.128 -1.207; O -2.086 -0.279 -1.827; H -4.208 -1.957 -0.371; H -3.183 -3.177 -1.155; H -4.023 -1.935 -2.157; O 0.790 1.871 -1.118; O 2.306 -0.644 0.139; O 0.339 1.353 1.949; H 0.445 1.885 -2.028; H 1.757 1.819 -1.212; H 2.383 -1.613 0.161; H 2.666 -0.345 0.992; H 0.300 0.804 2.750; H 1.238 1.723 1.941", "forms_compared_with_outer_waters": {"about": "Each is from its own search, and as DFT left it. Their free energies are by ωB97M-V and the learned potential's vibrations, and are unsure by about 10 kJ/mol. ", "forms": [{"form": "[Hg(C₂H₃O₂)(H₂O)₃]⁺", "spin": "singlet", "shape": "tetrahedral", "donors": {"carboxyl O of C₂H₃O₂": 1, "H₂O": 3}, "free_energy_kJ_per_mol": 0}, {"form": "[Hg(C₂H₃O₂)(H₂O)₅]⁺", "spin": "singlet", "shape": "octahedral", "donors": {"carboxyl O of C₂H₃O₂": 1, "H₂O": 5}, "free_energy_kJ_per_mol": 5}]}, "its_clusters_with_outer_waters": [{"its_form_in_this_cluster": {"form": "[Hg(C₂H₃O₂)(H₂O)₃]⁺", "spin": "singlet", "shape": "tetrahedral", "donors": {"carboxyl O of C₂H₃O₂": 1, "H₂O": 3}}, "hydrogen_bonds_given_to_the_outer_waters": 6, "hydrogen_bonds_taken_from_them": 4, "ωB97M-V_charge_on_them_e": 0.28, "B3LYP-D4_bonds_to_the_centre_Å": {"carboxyl O of C₂H₃O₂": [2.171], "H₂O": [2.271, 2.281, 2.449]}, "ωB97M-V_chemical_potential_less_that_with_no_outer_waters_kJ_per_mol": -15.4}], "the_first_cluster's_B3LYP-D4_atoms_Å": "Hg 0.000 0.000 0.000; O -1.472 -1.581 -0.214; C -2.361 -1.389 -1.146; C -3.410 -2.467 -1.250; O -2.334 -0.407 -1.902; H -3.871 -2.636 -0.266; H -2.919 -3.406 -1.550; H -4.175 -2.199 -1.989; O 0.815 1.559 -1.437; O 1.941 -1.474 0.244; O 0.384 1.220 1.889; H 0.636 1.153 -2.322; H 1.810 1.610 -1.320; H 1.550 -2.355 0.051; H 2.282 -1.467 1.175; H 0.278 0.534 2.611; H 1.362 1.425 1.871; O 3.423 1.593 -0.964; H 3.700 0.717 -1.321; H 3.979 2.279 -1.406; O 0.506 -3.548 -0.927; H -0.300 -3.035 -0.725; H 0.854 -3.146 -1.764; O 4.928 3.533 -2.205; H 4.551 4.418 -2.080; H 5.829 3.600 -1.850; O 3.041 1.538 1.753; H 3.474 2.305 2.197; H 3.265 1.594 0.792; O 1.508 -2.243 -3.136; H 0.929 -1.470 -3.318; H 2.334 -1.848 -2.783; O 0.807 -4.718 1.585; H 0.859 -4.419 0.652; H 1.676 -4.510 1.961; O -0.086 0.043 -3.505; H -0.937 -0.103 -3.034; H -0.322 0.347 -4.395; O 3.685 -1.018 -1.763; H 4.519 -1.504 -1.676; H 3.154 -1.244 -0.957; O 2.910 -0.999 2.715; H 3.108 -0.064 2.455; H 3.742 -1.383 3.028; O -1.097 -2.792 2.323; H -1.354 -2.441 1.447; H -0.432 -3.489 2.121; O 0.280 -0.799 3.642; H -0.219 -1.517 3.177; H 1.226 -1.005 3.479; O 4.198 3.639 3.100; H 5.166 3.661 3.034; H 3.914 4.511 2.781"}], "notes_on_the_results": {"doubts": ["[Hg(C₂H₃O₂)(H₂O)₃]⁺: In a cluster with outer waters: It has an imaginary wavenumber of 127i cm⁻¹, which was counted as real, so it may not be a minimum."]}, "run_times": ["a search by a learned potential (OrbMol-v2, with a cheap continuum), with single points by B3LYP-D4 in C-PCM water in PySCF, 3 runs (3 to 19 atoms): 18 to 191 s each on 8 vCPUs (AMD EPYC, Intel Xeon).", "relaxation of the likeliest forms by B3LYP-D4 in C-PCM water, in PySCF, 4 runs (19 to 23 atoms): 217 to 825 s each on 8 vCPUs (AMD EPYC, Intel Xeon).", "a search by a learned potential (OrbMol-v2, with a cheap continuum), with single points and forces by B3LYP-D4 in C-PCM water in PySCF, 2 runs (22 to 23 atoms): 355 to 583 s each on 8 vCPUs (AMD EPYC).", "relaxation of the likeliest forms by B3LYP-D4 in C-PCM water, in PySCF, 2 runs (3 to 7 atoms): 17 to 29 s each on 4 vCPUs (AMD EPYC).", "vibrations by B3LYP-D4 in C-PCM water, in PySCF, 2 runs (3 to 7 atoms): 5 to 31 s each on 4 vCPUs (AMD EPYC).", "def2-TZVPD single points in PySCF, in four functionals in SMD water, and in ωB97M-V also in C-PCM and a vacuum, 12 runs (3 to 23 atoms): 11 to 949 s each on 4 vCPUs (AMD EPYC, Intel Xeon).", "vibrations by B3LYP-D4 in C-PCM water, in PySCF, 7 runs (16 to 23 atoms): 173 to 936 s each on 16 vCPUs (AMD EPYC, Intel Xeon).", "a search of outer waters by a learned potential (OrbMol-v2, with a cheap continuum), 9 runs (43 to 59 atoms): 577 to 1,275 s each on 32 vCPUs (AMD EPYC, Intel Xeon).", "relaxation with outer waters by B3LYP-D4 in C-PCM water, in PySCF, 9 runs (43 to 59 atoms): 378 to 918 s each on 16 vCPUs (AMD EPYC, Intel Xeon).", "def2-TZVPD single points in PySCF, in three functionals in SMD water, 3 runs (58 to 59 atoms): 706 to 980 s each on 32 vCPUs (AMD EPYC).", "def2-TZVPD single points in PySCF, in three functionals in SMD water, 3 runs (53 to 55 atoms): 1,007 to 1,257 s each on 16 vCPUs (AMD EPYC, Intel Xeon).", "vibrations with outer waters by B3LYP-D4 in C-PCM water, in PySCF, 9 runs (43 to 55 atoms): 1,061 to 2,951 s each on 32 vCPUs (AMD EPYC, Intel Xeon).", "def2-TZVPD single points in PySCF, in three functionals in SMD water, 3 runs (43 atoms): 897 to 1,159 s each on 8 vCPUs (AMD EPYC)."]}